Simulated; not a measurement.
{"fragment": "Mo(N(CH3)2)3(NH)", "formula": "MoC6H19N4", "face": "β-Mo₂N(001)", "about": "Part of a network of reactions for the thermal atomic layer deposition of Mo2N on itself. The slab was cut from the crystal at rev-vdW-DF2's lattice (a = 4.244, c = 7.987 Å), and is 10.3 Å thick, with its lowest 67% of atoms held and Mo and N outermost. In rev-vdW-DF2 it had the lowest surface energy of 12 endings with the film's own formula, of 8 low-index faces that aren't polar, each in its smallest cell. In rev-vdW-DF2's tests of this slab with Cl, CO and an adatom, a finer k-mesh than the energies' moved an energy of adsorption by up to 0.03 eV (1.3%), a wider cell (where the site was the same) by 0.01 eV (0.4%), and more held layers by 0.01 eV (0.6%), where the percentages are of those energies' mean size. In rev-vdW-DF2 3.5% of the bulk crystal's phonon modes are imaginary, down to 125i cm⁻¹, so it may distort, though this slab didn't. By that functional's static energies this ending would take up more N wherever the film is stable, so a lone fragment here binds to a face that would probably be partly covered. Vibrations are taken on a rigid slab, so by the reduced mass the stretch of a bond to one of its N, other than H's, can be a quarter or more too low. The film is taken to be this form of the crystal, though it may grow in another, or be amorphous.", "method": "Plane-wave PAW DFT. rev-vdW-DF2 made the structures and vibrations, from starts that learned potentials proposed, and r²SCAN+rVV10, optB88-vdW and RPBE are single points on those structures. optB88-vdW is close kin to rev-vdW-DF2, so their agreement shows little, and RPBE has no dispersion, so it binds large fragments too weakly. A star marks what is adsorbed. Each fragment is alone in its cell on a clean face, where a film that grows is crowded and rough. Energies are electronic, with no zero-point energy unless they say so. The slab is Mo108N54, with its lowest 108 atoms held, in a cell of 1.62 nm² by 30 Å, with a dipole correction. Its k-mesh is 2×2 shifted for structures and 2×2 shifted for energies, which are extrapolated from a Gaussian smearing of 0.2 eV. Each energy had a search for lower electronic states. rev-vdW-DF2's also tested for a magnet, and the other methods have spin only where it found one. Free molecules and solids were relaxed in rev-vdW-DF2 too, in cells and meshes of their own, and each method has one cutoff for them and the slab. Atoms count as bonded within 1.22 times the sum of their covalent radii plus 0.1 Å, and hollows of different stacking aren't told apart. Wavenumbers are with the slab held still, so by the reduced mass the stretch of a bond to one of its atoms is too low, by up to about half where that atom is much the lighter.", "search": "The learned potential PET-MAD relaxed 112 starts, which were made by docking it at random sites. It then tried 96 changes to the lowest. Another learned potential relaxed 144 more starts. DFT relaxed 4 of the proposed structures.", "known_errors": ["Against 9 binding energies of H, O and small molecules on Ru, Rh and Ir, derived from measurements, the mean absolute error was 0.33 eV (29% of the mean size) in rev-vdW-DF2, 0.49 (43%) in r²SCAN+rVV10, 0.33 (29%) in optB88-vdW and 0.29 (25%) in RPBE. In rev-vdW-DF2, all of them were too strong. RPBE's error is mostly that of NH₃ and two alkanes, which it binds too weakly or not at all. In rev-vdW-DF2, 7 differences between them of over 0.2 eV (0.61 on average) were 25% off, and 100% had the right sign. So rev-vdW-DF2 missed our pass mark (0.2 eV and 25%, with differences under 50% off and 85% right in sign). Trends between faces are barely tested. No measured case had a halogen, a precursor or a large ligand, or was on Mo or a compound.", "In all 26 whole reactions that were checked against tabulated enthalpies (of metal halides, carbonyls and RuO₄), all four methods put the way from the gaseous precursor to the film too far uphill, by a mean 1.6 to 1.9 eV a molecule (47% to 57% of the mean size). Their spread doesn't show this error, and how it's shared among the steps is unknown.", "A random 75 early fragments were searched again, about three times as hard and from another seed. In rev-vdW-DF2 that found a state over 0.1 eV lower (3% of a mean formation energy) in 6 of them, by at most 0.8 eV. The larger ones among them had had about 50 to 65 starts on PET-MAD, where later ones have 112."], "first_starts_that_became_something_else_on_PET-MAD": {"Mo(N(CH3)2)2(NH)* + N(CH3)2*": 6, "Mo(N(CH3)2)3* + NH*": 5, "Mo(N(CH3)2)2* + N(CH3)2* + NH*": 1, "Mo(CH3N(CH3)NH)(N(CH3)2)2*": 1, "others": 1}, "formation_energy_eV": {"reaction": "Mo(solid) + 6 CH4(g) + 4 NH3(g) → Mo(N(CH3)2)3(NH)* + 8.5 H2(g)", "rev-vdW-DF2": 2.2, "r²SCAN+rVV10": 2.61, "optB88-vdW": 1.79, "RPBE": 6.55, "range": "4.76 eV, 145% of their mean size (0.82 eV without RPBE)", "signs": "agree"}, "in_rev-vdW-DF2": {"bonded": "Mo to 4 Mo; N to 1 Mo (×3)", "bonds_to_the_slab_Å": {"Mo1–Mo(s)": [2.88, 2.88, 2.88, 2.98], "N6–Mo(s)": [2.16], "N15–Mo(s)": [2.16], "N29–Mo(s)": [2.0]}, "own_bonds_Å": {"Mo1–N6": 2.23, "C2–N6": 1.47, "N6–C7": 1.47, "Mo1–N15": 2.23, "C11–N15": 1.47, "N15–C16": 1.47, "Mo1–N24": 1.98, "C20–N24": 1.44, "Mo1–C25": 2.69, "N24–C25": 1.45, "Mo1–N29": 1.92}, "bader_charge_e": -0.87, "bader_charges_e": {"Mo1": 1.37, "C2": 0.3, "N6": -1.09, "C7": 0.31, "C11": 0.3, "N15": -1.09, "C16": 0.31, "C20": 0.34, "N24": -1.06, "C25": 0.31, "N29": -1.15}, "work_function_eV": {"clean": 4.16, "with_it": 3.34}, "d_band_centre_of_the_bonded_atoms_when_clean_eV": -0.31, "largest_move_of_a_slab_atom_Å": 0.15, "wavenumbers_cm-1": "63 70 78 87 112 126 135 140 161 171 194 210 212 213 259 273 277 287 294 301 308 313 323 337 344 356 436 449 484 495 509 510 516 648 771 896 905 915 1006 1006 1034 1042 1058 1059 1094 1105 1105 1110 1112 1151 1186 1188 1226 1360 1361 1380 1381 1386 1386 1401 1416 1416 1420 1424 1425 1428 1435 1438 1438 1440 1455 2796 2805 2811 2814 2829 2837 2870 2884 2885 2887 2899 2904 2906 2965 3045 3047 3053 3056 3370", "poses_and_their_eV_above_it_on_the_structures_mesh": [["Mo to 4 Mo; N to 1 Mo (×3)", 0.0], ["Mo to 4 Mo; N to 1 Mo (×3)", 0.17], ["Mo to 4 Mo and 1 N; N to 1 Mo (×2); N to 2 Mo", 0.41]], "structure_Å": "Mo1 0.00 0.00 1.88; C2 -1.28 -2.83 2.60; H3 -1.25 -2.76 3.71; H4 -2.19 -2.33 2.25; H5 -1.34 -3.91 2.35; N6 -0.08 -2.23 2.01; C7 1.07 -2.90 2.63; H8 1.08 -3.98 2.35; H9 1.01 -2.84 3.73; H10 2.01 -2.45 2.30; C11 -1.28 2.83 2.61; H12 -1.33 3.91 2.36; H13 -2.19 2.34 2.25; H14 -1.24 2.75 3.71; N15 -0.08 2.23 2.01; C16 1.08 2.90 2.62; H17 2.02 2.44 2.30; H18 1.02 2.85 3.73; H19 1.09 3.98 2.35; C20 2.89 0.00 3.39; H21 3.23 0.89 3.95; H22 3.23 -0.90 3.96; H23 3.39 -0.01 2.41; N24 1.46 0.00 3.21; C25 0.73 0.00 4.47; H26 0.94 -0.89 5.08; H27 0.95 0.90 5.07; H28 -0.37 0.01 4.28; N29 -1.92 0.00 1.78; H30 -2.60 0.01 2.55; Mo(s) -2.14 0.00 -0.20; Mo(s) 1.93 0.00 -0.26; Mo(s) -0.03 2.05 -0.15; Mo(s) -0.03 -2.05 -0.15"}, "run_times": ["a search for a fragment's poses with the learned potential PET-MAD (192 atoms): 2,422 s on 16 vCPUs (Intel Xeon).", "relaxations with a learned potential, and not DFT (192 atoms): 42 s on one shared H100.", "rev-vdW-DF2 relaxation of a slab, 5 runs (162 to 192 atoms): 446 to 1,494 s each on 16 vCPUs (AMD EPYC, Intel Xeon).", "rev-vdW-DF2 single point on a slab, with a search for lower electronic states, 3 runs (162 to 192 atoms): 199 to 1,067 s each on 16 vCPUs (AMD EPYC, Intel Xeon).", "r²SCAN+rVV10 single point on a slab, with a search for lower electronic states, 2 runs (162 to 192 atoms): 519 to 522 s each on 16 vCPUs (Intel Xeon).", "optB88-vdW single point on a slab, with a search for lower electronic states, 2 runs (162 to 192 atoms): 121 to 166 s each on 16 vCPUs (AMD EPYC).", "RPBE single point on a slab, with a search for lower electronic states, 2 runs (162 to 192 atoms): 101 to 105 s each on 16 vCPUs (AMD EPYC, Intel Xeon).", "rev-vdW-DF2 force constants of an adsorbate by finite differences in the DFT code, 5 runs (192 atoms): 1,976 to 3,998 s each on 16 vCPUs (AMD EPYC, Intel Xeon)."]}